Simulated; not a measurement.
{"formula": "YbPo", "space_group": "Fm-3m", "property": "surface energy and work function", "of": {"face": "(1 1 0)", "termination": "half a plane of YbPo, with YbPo at 2.27 Å beneath it as cut"}, "method": {"name": "r²SCAN+rVV10 on a slab", "program": "dft", "known_error": "In our r²SCAN tests, work functions were 0.2 eV too low on average and up to 0.7 (37 faces of 16 crystals), and five elements' mean surface energies within 21% of measurement; compounds' are untested."}, "notes": ["The surface stress is rough: in our test on one face of a metal, it went from 0.8 to 1.9 N/m with the mesh and the thickness.", "The cut leaves half of one plane on each side, and a face that ends in a whole plane can have very different values.", "The cut breaks 13.8 Yb–Po (3.20 Å) bonds per nm², for the two new faces together.", "The values leave out spin–orbit coupling.", "The remaining notes are on the crystal's structure and ground state.", "Nearly all the compounds of Po from which the hull is built are copies of like elements' compounds, so a missing competing phase is likelier than usual.", "r²SCAN binds trivalent Yb too weakly, by about 0.6 eV for each Yb atom beyond its usual error, and divalent YbCl₂ by 0.4, in our tests against measurement. It also puts Yb's filled 4f levels too high, which narrows the gap of a compound of divalent Yb or closes it."], "caution": "The crystal's structure or ground state is in some doubt; see the notes after the results.", "structure": {"cell": {"a": 6.407}, "sites": [["Yb", "4a", 0, 0, 0], ["Po", "4b", 0.5, 0.5, 0.5]], "relaxed_in": "r²SCAN+rVV10", "starting_structure": "a measured one from the Crystallography Open Database", "slab": {"atoms": 28, "thickness_A": 15.9, "surface_cell": {"a": 6.41, "b": 9.06, "gamma": 90.0}}}, "values": {"surface_energy_J_per_m2": 0.71, "work_function_eV": 2.99, "tensile_surface_stress_averaged_over_directions_N_per_m": 0.4, "outer_atoms_move_out_from_slab_middle_A": {"Yb": -0.31, "Po": 0.12}}, "ground_state": {"method": "r²SCAN+rVV10", "program": "dft", "energy_above_hull_meV_per_atom": 0, "magnetic_order": "none"}, "notes_on_the_results": {"notes": ["The slab is bare and stoichiometric. A learned potential (PET-MAD) chose its cut and starting positions, from which r²SCAN+rVV10 relaxed it. A reconstruction may have been missed, and no other thickness was tried.", "Another cut of this face gives 0.82 J/m².", "The remaining notes are on the crystal's structure and ground state.", "Its volume ends 6% smaller than in the measured structure from which it began, which is beyond the usual error.", "Spin–orbit coupling takes the ground state's density of states at the Fermi level from 0.28 to 4.67 per eV per atom. So large a change may come from a sharp peak, and is then unreliable."]}, "run_times": {"this_property": ["The learned potential PET-MAD, first guess at the structure, which DFT may not use (2 atoms): 9 s on 4 vCPUs (Intel Xeon).", "The learned potential PET-MAD, screening and relaxations of candidate slabs, 3 runs (at most 112 atoms): from 22 s (1 face) to 59 s (8 faces) on 16 vCPUs, summing to 1.8 min.", "r²SCAN+rVV10 relaxation in a fixed cell, 5 runs (cell with vacuum): from 37 s (10 atoms, 64 k-points, 3 steps) to 14 min (28 atoms, 24 k-points, 4 steps) on 16 vCPUs, summing to 26 min.", "r²SCAN+rVV10 single point, 5 runs: from 3.6 min (2 atoms, 3,024 k-points) to 6.5 min (4 atoms, 1,512 k-points) on 4 vCPUs (Intel Xeon), summing to 26 min.", "r²SCAN+rVV10 single point, 4 runs (cell with vacuum): from 2.2 min (14 atoms, 108 k-points) to 5.6 min (16 atoms, 84 k-points) on 16 vCPUs, summing to 14 min.", "Together these used 13 vCPU-hours.", "These runs were for 5 cuts of its faces together."]}}